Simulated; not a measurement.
{"formula": "K2Np3O8(TeO3)2", "space_group": "P-1", "property": "Bader charges", "method": {"name": "r²SCAN+U (U = 1 eV on Np), with Bader's analysis of the density", "program": "our DFT code", "known_error": "In our tests on over 100 crystals, our DFT code's and VASP's mean charges of an element differed by 0.01 e in the median, and by about 0.3 e at most, in perchlorates, where our DFT code's match a calculation with all the electrons."}, "notes": ["Sites are numbered by element in the order of the structure's list, and are given only where an element's atoms differ by 0.05 e or more.", "A Bader charge is not an oxidation state: in a salt it's usually smaller, and in an alloy it also counts how the atoms share the space.", "Our own script averages the atoms' charges, and gives any maximum of the density on a bond between two like atoms of a non-metal or metalloid to those atoms.", "The values leave out spin–orbit coupling.", "The remaining notes are on the crystal's structure and ground state.", "The ground state's moments on neptunium are the spins alone, without the orbital moments that spin–orbit coupling brings. The real moments on neptunium, and their order, may be quite different, or they may vanish.", "With spin–orbit coupling a gap in r²SCAN+U is usually too narrow, so it needn't be nearer the real one than the gap without.", "r²SCAN+U can choose the wrong magnetic order, or give one to a crystal that really has none."], "caution": "The crystal's structure or ground state is in some doubt; see the notes after the results.", "structure": {"cell": {"a": 6.957, "b": 6.832, "c": 8.02, "alpha": 103.51, "beta": 101.07, "gamma": 99.64}, "sites": [["K", "2i", 0.2918, 0.6039, 0.1645], ["Np", "1a", 0, 0, 0], ["Np", "2i", 0.4026, 0.8305, 0.7661], ["Te", "2i", 0.1548, 0.3144, 0.4817], ["O", "2i", 0.0371, 0.2282, 0.9236], ["O", "2i", 0.0346, 0.7951, 0.7374], ["O", "2i", 0.1917, 0.5959, 0.488], ["O", "2i", 0.3184, 0.9932, 0.0284], ["O", "2i", 0.3636, 0.2697, 0.3713], ["O", "2i", 0.4004, 0.0494, 0.6813], ["O", "2i", 0.3953, 0.6042, 0.8452]], "relaxed_in": "r²SCAN+U (U = 1 eV on Np)", "starting_structure": "a guess, made by putting other elements into another crystal's structure, and relaxing or resizing it with learned potentials"}, "values": {"mean_charges_e": {"K": 0.89, "Np": 2.9, "Te": 2.39, "O": -1.09}, "charges_of_unlike_sites_e": {"O1": -0.95, "O2": -1.24, "O3": -1.22, "O4": -1.15, "O5": -1.23, "O6": -0.91, "O7": -0.95}, "mean_basin_volumes_Å3": {"K": 20.0, "Np": 14.3, "Te": 21.2, "O": 16.1}}, "ground_state": {"method": "r²SCAN+U", "program": "our DFT code", "energy_above_hull_meV_per_atom": 0, "magnetic_order": "ferrimagnetic", "kind_of_order_is_decided_in_this_method": false}, "notes_on_the_results": {"notes": ["The remaining notes are on the crystal's structure and ground state.", "The magnetic order is undecided, since the lowest states are too close to rank with confidence.", "The gap depends on the order: in r²SCAN+U and on the same k-points, another state, with opposed spins and no net moment, has a gap that is 0.10 eV wider."]}, "run_times": {"this_property": ["Our DFT code, r²SCAN+U single point with Bader charges (21 atoms, 144 k-points, spin-polarised): 4.4 min on 16 vCPUs (Intel Xeon)."]}}